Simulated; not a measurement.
{"formula": "C5H3CuIN3S", "space_group": "P2_1/c", "property": "band gap under pressure", "method": {"name": "r²SCAN+rVV10, from cells of slightly less and more volume with the shape and atoms relaxed, at 0 K", "program": "dft", "known_error": "In our tests of r²SCAN on nine mostly stiff crystals without moments, the gap's dE/d ln V was on average 1.0 eV from the measured one and its dE/dP 7 meV per GPa, though a soft crystal's error per GPa can be many times that."}, "notes": ["Its molecules, chains or layers are only weakly bound to one another, so the modulus, and any slope per GPa, is rough.", "The slopes leave out spin–orbit coupling, which can change them.", "The remaining notes are on the crystal's structure and ground state.", "r²SCAN+rVV10 puts Cu's and Ag's filled d levels too high, so such a compound's gap is typically 0.6 to 1.1 eV too narrow, and can close."], "caution": "Some of these results are doubtful; see the notes after them.", "structure": {"cell": {"a": 10.358, "b": 7.543, "c": 10.98, "beta": 106.46}, "sites": [["Cu", "4e", 0.0496, 0.1494, 0.0635], ["C", "4e", 0.0647, 0.7057, 0.7293], ["C", "4e", 0.2114, 0.0744, 0.4919], ["C", "4e", 0.2622, 0.1457, 0.9392], ["C", "4e", 0.3018, 0.0051, 0.4326], ["C", "4e", 0.3529, 0.2187, 0.881], ["N", "4e", 0.0148, 0.7537, 0.8068], ["N", "4e", 0.1922, 0.2501, 0.4959], ["N", "4e", 0.3734, 0.1087, 0.3775], ["H", "4e", 0.1548, 0.5106, 0.0375], ["H", "4e", 0.2454, 0.004, 0.9397], ["H", "4e", 0.3181, 0.6369, 0.9301], ["S", "4e", 0.1359, 0.6405, 0.6211], ["I", "4e", 0.4632, 0.0516, 0.7941]], "relaxed_in": "r²SCAN+rVV10", "starting_structure": "a measured one from the Crystallography Open Database"}, "values": {"gap_slope_with_pressure_meV_per_GPa": -32.0, "gap_slope_with_log_volume_eV": 0.34, "least_direct_gap_slope_with_log_volume_eV": 0.15, "hydrostatic_bulk_modulus_GPa": 10.5}, "ground_state": {"method": "r²SCAN+rVV10", "program": "dft", "energy_above_hull_meV_per_atom": 345, "band_gap_eV": 1.34, "band_gap_with_spin_orbit_eV": 1.33, "magnetic_order": "none"}, "notes_on_the_results": {"notes": ["With 2% less and more volume (steps of 0.02 in ln V), and the shape and atoms relaxed, the pressure changes by +0.23 and −0.19 GPa, which is a bulk modulus of 10.5 GPa. Each 1% of volume changes a by 0.27%, b by 0.64% and c by −0.11%, and the angles too.", "The r²SCAN+rVV10 gap changes by −8 meV when squeezed and by +6 meV when stretched, so dE/d ln V is 0.34 eV and dE/dP is −32.0 meV per GPa.", "The least direct gap changes by −4 meV when squeezed and by +2 meV when stretched, so its dE/d ln V is 0.15 eV and its dE/dP is −14.1 meV per GPa.", "A slope of under 1 eV in the volume is within the method's error, so even its sign is unsure.", "The remaining notes are on the crystal's structure and ground state.", "Its volume ends 6% smaller than in the measured structure from which it began. The calculation leaves out thermal and zero-point expansion."]}, "run_times": {"this_property": ["r²SCAN+rVV10 relaxation in a fixed cell, 9 runs (56 atoms, 48 k-points): from 31 s (4 steps) to 3.8 min (9 steps) on 16 vCPUs, summing to 14 min.", "r²SCAN+rVV10 single point with band energies, 3 runs (56 atoms, 18 k-points): from 20 s (bands at 34 k-points) to 56 s (bands at 31 k-points) on 16 vCPUs, summing to 1.8 min.", "Together these used 4.1 vCPU-hours."]}}